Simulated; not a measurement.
{"title": "CHF₃ breaking the last Si–O back bond of (*O)SiF₃, on α-quartz SiO₂(0001) with 9.7 F per nm² (after 1 HF)", "sort": "cleavage of the last back bond", "process": "chemical etching, by neutral molecules or atoms in a vacuum, with no ions, light or solvent", "equation": "(*O)SiF₃ + CHF₃(g) → *OCHF₂ + SiF₄(g)", "notation": "A star marks an atom that is bound to the rest of the solid, a dot a dangling bond, and (g) one molecule or atom in the gas.", "surface": "α-quartz SiO₂(0001) with 9.7 F per nm². The surface had already been through (*O)₂SiF₂ + HF(g) → (*O)SiF₃ + *OH. Each earlier step gave the lowest such product that a search found, whatever its barrier.", "molecules": ["CHF₃, trifluoromethane"], "series": [{"series": "A molecule breaks one of a surface atom's bonds (the proton's relay: none; the surface: α-quartz SiO₂(0001) with 9.7 F per nm²; the site: 1; the bond: to *O (a back bond); the atom's end groups: F₃; the atom's bonds to the solid: 1; the earlier steps: 1 × HF)", "what_changes": "the etchant", "here": "CHF₃"}, {"series": "A molecule breaks one of a surface atom's bonds (the etchant: CHF₃; the proton's relay: none; the atom's end groups: F₃; the atom's bonds to the solid: 1; the earlier steps: 1 × HF; the kind of bond: one to the solid)", "what_changes": "the surface and its site", "here": "α-quartz SiO₂(0001) with 9.7 F per nm²; site 1; (*O)SiF₃; bond to *O (a back bond)"}, {"series": "A molecule breaks one of a surface atom's bonds (the etchant: CHF₃; the proton's relay: none; the surface: α-quartz SiO₂(0001) with 9.7 F per nm²; the site: 1; the atom's end groups at first: F₂; the kind of bond: one to the solid; the earlier steps' gas: HF)", "what_changes": "the number of earlier steps on that atom", "here": "1, (*O)SiF₃, bond to *O (a back bond)"}], "method": {"slab": "The slab was cut from the bulk crystal, with five planes of Si. Its lowest layers are held at the bulk's places, and their cut bonds are capped with OH. Its top was annealed with the learned potential PET-MAD-S 1.6, and r²SCAN+rVV10 then chose among several forms. For this record DFT relaxed all but the 56 held atoms of the slab's 135 (Si₃₅H₁₅O₇₀F₁₅), in a periodic cell of 12.88 by 12.88 Å at 120° (1.44 nm²) that is 22.5 Å high. The cell's sides and the held atoms' places were set beforehand, with our DFT code, another plane-wave PAW code.", "dft": "Plane-wave PAW DFT in VASP 6.6.1, with a cutoff of 500 eV, the Γ point alone, Gaussian smearing of 0.01 eV and a dipole correction. Each gas is one molecule in a box, at the same cutoff. The PAW datasets are VASP's C_GW_new, F_GW_new, H_GW, O_GW_new and Si, whose projectors are applied in real space on slabs. Structures were converged on r²SCAN+rVV10's own forces, to 0.03 eV/Å unless a doubt says otherwise, by our optimiser, in which a learned potential only chooses the next point. Each energy is then a single point from a fresh start, with its total moment held at a whole number. Where a closed shell on a slab had orbitals that polarise easily, or a narrow gap, a start with opposed moments was tried too, and a triplet if that won, if the gap was narrow or, in r²SCAN+rVV10, if one atom had filled and empty levels close together. A molecule with a small gap was tried at other total moments. Other methods began from r²SCAN+rVV10's moments, and on a slab kept an open shell's total. The lowest state is given, and that search can miss a lower one. The values in HSE06-D3(BJ), rev-vdW-DF2 and RPBE are such single points on r²SCAN+rVV10's structures, and not those methods' own minima or saddles. RPBE has no dispersion term, so can put a state that dispersion binds, as it does a large adsorbed molecule, far too high. Short launches in RPBE start each run, seed its spins, and print the charges of r²SCAN+rVV10's orbitals, which they then hold still. Their energies and forces, of which VASP can warn, aren't used. HSE06's exact exchange is on VASP's coarser grid (PRECFOCK = Fast), which by an estimate puts about 1% of such cases off by 0.02 to 0.05 eV, or over 10% of a small value.", "search": "Paths were searched with the potential PET-MAD (PET-MAD-S 1.6, learned from r²SCAN without spin), with D3(BJ) added. From 1 choice of reacting atoms it relaxed 240 poses with the bonds half made, tried to climb from 48 of them to saddles, and drove the bonds from 78 other starts, and found 0 paths. A path, or another reaction altogether, may exist. Beside those counts, a second search from 40 new starts, with another learned potential, offered DFT no further path. The lowest product was also sought by a second search, from new starts.", "zero_point_terms": "They are harmonic, from the vibrations of 11 atoms at and around the reacting bonds, with all the others held. DFT's are from central differences of 0.03 Å, which soften the turning of an X–H, so that a free H₂'s or HF's reads up to about 200i cm⁻¹. "}, "known_errors": ["Where 17 saddles from the same search were set against experiments, mostly for small molecules on silicon and metals, r²SCAN+rVV10's energy from the gas was off by 0.38 eV on average (70% of their mean size), and too low in 16. Against seven measured activation energies of eliminations from silanes, halodisilanes and germanes in the gas, r²SCAN+rVV10 with zero-point terms was off by 0.18 eV on average (8%), and missed our mark on the changes between like reactions (0.28 eV off, or about 100% of their mean size). On those molecules ωB97M-V (7%) and CCSD(T) (5%) met our marks. The highest step of one atom's removal didn't predict the measured activation energies of eight whole etches of Si and SiO₂, and missed our mark. Three of those, all by halogens or their atoms, had a stage for which no path to a stable product was found, and the other five were off by 0.8 eV on average (about 80%). These checks, and any counts of repeated searches, are from calculations in our DFT code, another code. The quickest 26 of 28 steps that were searched afresh in both codes had the same sort of outcome, though in one a search found only a part of the path. Their r²SCAN+rVV10 barriers and other energies differed by a mean 0.018 eV (under 2%), and by at most 0.05 eV but for two reaction energies (0.13 and 0.28 eV), whose searches probably found different products. The other 2 weren't compared.", "In a random 44 steps with a whole barrier, a harder search from another seed moved that by a mean 0.04 eV (3%), and lowered no highest saddle by over 0.05 eV, but in two it found only a barrier 0.3 or 0.5 eV (5 or 48%) higher. Of eight with a partial or stray path, it lowered one by 1.05 eV (75% of those barriers' mean). Of 11 with no barrier, it gave a saddle in one. ", "Energies are electronic ones, extrapolated to no smearing, with no zero-point, thermal or entropy terms and no spin–orbit coupling. They hold for this slab and coverage, and the slab's size wasn't varied for this case.", "A surface that earlier steps prepared may not be in its lowest form. "], "reacting_bonds": {"mechanism_searched": "The reacting Si atom gains F, and the O atom from which it parts gains CHF₂.", "where_the_product's_search_began": "directly", "bonds_to_form": ["Si85–F138", "O78–C136"], "bonds_to_break": ["F138–C136", "Si85–O78"]}, "outcome": "No path for this step was found, so the barrier is unknown. The search ended thus: “The search with the potential found no path.” The product is the lowest that a separate search with the potential found, relaxed by DFT.", "values": [{"quantity": "barrier", "definition": "No path was found.", "eV": null}, {"quantity": "reaction energy", "definition": "The energy of the products apart less that of the reactants apart. It's negative where the step releases energy.", "eV": {"r²SCAN+rVV10": 0.07, "HSE06-D3(BJ)": 0.15, "rev-vdW-DF2": 0.0, "RPBE": -0.13}, "agreement": "The slab's 3 methods with dispersion span 0.15 eV. RPBE, without dispersion, has the opposite sign to r²SCAN+rVV10.", "zero_point_term_to_add_eV": {"r²SCAN+rVV10": 0.01}}], "states": {"about": "All of these are r²SCAN+rVV10's, unless a key names another method. An atom's number is its place in the cell, and a bonded neighbour is any atom within about 1.3 times the sum of the covalent radii, which at a saddle can be a mere contact. Stiff vibrations are the harmonic ones above 1300 cm⁻¹, of the atoms around the reacting bonds alone. A slab's gap and edges are those of the whole thin slab at its k-points, surface states and underside included, so they aren't the material's own. Where a molecule has no bound empty level, its LUMO is a state of its box. The dipole is the whole cell's, and is positive where its positive end is on top. Bader's charges are from VASP's smooth valence density, in basins that critic2 found, and in tests lay up to 0.23 e from those of our DFT code (about 6% of Si's, and 10% of H's). ", "in_order": [{"state": "the surface before the step", "is": "a minimum", "lengths_Å": {"Si85–O78": 1.59}, "bonded_neighbours_Å": {"O78": "Si85 1.59, Si66 1.61", "Si85": "F133 1.56, F134 1.57, F120 1.58, O78 1.59"}, "bader_charges_e": {"O78": -1.63, "Si85": 3.29}, "gap_eV": {"r²SCAN+rVV10": 6.56, "HSE06-D3(BJ)": 7.74}, "band_edges_from_the_vacuum_eV": {"r²SCAN+rVV10": {"highest_filled": -9.24, "lowest_empty": -2.68}, "HSE06-D3(BJ)": {"highest_filled": -10.19, "lowest_empty": -2.46}}, "dipole_e_Å": -0.73, "angles_deg": {"Si85–O78–Si66": 168}}, {"state": "the arriving gas", "is": "a molecule of CHF₃", "lengths_Å": {"F138–C136": 1.34}, "stiff_vibrations_per_cm": [1368, 1372, 3106], "bonded_neighbours_Å": {"C136": "H137 1.09, F138 1.34, F140 1.34, F139 1.34", "F138": "C136 1.34"}, "bader_charges_e": {"C136": 1.88, "F138": -0.67}, "homo_lumo_gap_eV": {"r²SCAN+rVV10": 9.81, "HSE06-D3(BJ)": 10.62}}, {"state": "the surface after the step", "is": "a minimum", "lengths_Å": {"O78–C136": 1.38}, "stiff_vibrations_per_cm": [1374, 1384, 3125], "bonded_neighbours_Å": {"O78": "C136 1.38, Si66 1.64", "C136": "H137 1.09, F139 1.35, F140 1.35, O78 1.38"}, "bader_charges_e": {"O78": -1.41, "C136": 1.77}, "gap_eV": {"r²SCAN+rVV10": 6.53, "HSE06-D3(BJ)": 7.71}, "band_edges_from_the_vacuum_eV": {"r²SCAN+rVV10": {"highest_filled": -9.23, "lowest_empty": -2.7}, "HSE06-D3(BJ)": {"highest_filled": -10.18, "lowest_empty": -2.48}}, "dipole_e_Å": -0.75}, {"state": "the leaving gas", "is": "a molecule of SiF₄", "lengths_Å": {"Si85–F138": 1.56}, "bonded_neighbours_Å": {"Si85": "F134 1.56, F133 1.56, F120 1.56, F138 1.56", "F138": "Si85 1.56"}, "bader_charges_e": {"Si85": 3.3, "F138": -0.82}, "homo_lumo_gap_eV": {"r²SCAN+rVV10": 10.5, "HSE06-D3(BJ)": 11.51}}]}, "structures": {"about": "Positions in Å of the reacting groups and the atoms that hold them, with the vacuum along +z. The minima and saddles are r²SCAN+rVV10's. The slab is periodic in its plane, so two bonded atoms may be printed a cell apart.", "the surface before the step": "Si66 -2.30 12.14 12.49; O78 -2.56 11.17 13.75; Si85 -2.97 10.50 15.13; F120 -4.46 10.84 15.53; F133 -2.06 11.00 16.29; F134 -2.86 8.94 15.01", "the surface after the step": "Si66 -2.31 12.10 12.51; O78 -2.64 10.92 13.60; C136 -3.01 10.92 14.93; H137 -4.01 11.30 15.10; F139 -2.94 9.63 15.34; F140 -2.12 11.63 15.65"}, "notes_on_the_results": {"doubts": ["Its highest filled level lies at its back."]}, "run_times": ["search for the lowest product with the learned potential PET-MAD and D3(BJ), 2 runs (135 to 140 atoms): 502 to 511 s each on 16 vCPUs (AMD EPYC).", "r²SCAN+rVV10 relaxation in VASP, with the learned potential PET-MAD choosing the steps (133 atoms): 1,126 s on 16 vCPUs (AMD EPYC).", "r²SCAN+rVV10 single point in VASP, after a rough start in RPBE, 8 runs (133 to 135 atoms): 288 to 574 s each on 32 vCPUs (AMD EPYC, Intel Xeon).", "r²SCAN+rVV10 relaxation of a molecule in VASP, with the learned potential PET-MAD choosing the steps, 4 runs (2 to 5 atoms): 80 to 305 s each on 8 vCPUs (AMD EPYC).", "r²SCAN+rVV10 single point of a molecule in VASP, after a rough start in RPBE, 4 runs (2 to 5 atoms): 82 to 122 s each on 8 vCPUs (AMD EPYC).", "r²SCAN+rVV10 relaxation in VASP, with the learned potential PET-MAD choosing the steps, 7 runs (135 atoms): 382 to 501 s each on 32 vCPUs (AMD EPYC, Intel Xeon).", "relaxations with the learned potential PET-MAD and D3(BJ) (135 atoms): 573 s on 8 vCPUs (AMD EPYC).", "search for the step's paths with the learned potential PET-MAD and D3(BJ), 2 runs (140 atoms): 8,331 to 27,351 s each on 16 vCPUs (AMD EPYC).", "starts for a second search with the learned potential PET-MAD and D3(BJ), 2 runs (140 atoms): 389 to 620 s each on 8 vCPUs (AMD EPYC, Intel Xeon).", "searches for saddles and their ends with a learned potential, and not DFT, 2 runs (140 atoms): 168 to 231 s each on one shared H100.", "first guesses at the step's saddles with the learned potential PET-MAD and D3(BJ) (140 atoms): 588 s on 16 vCPUs (AMD EPYC).", "relaxations with a learned potential, and not DFT (135 atoms): 36 s on one shared H100.", "checks of the proposed structures with the learned potential PET-MAD and D3(BJ) (140 atoms): 51 s on 8 vCPUs (AMD EPYC).", "rev-vdW-DF2 single point of a molecule in VASP, after a rough start in RPBE, 2 runs (5 atoms): 32 to 44 s each on 8 vCPUs (AMD EPYC, Intel Xeon).", "RPBE single point of a molecule in VASP, after a rough start in RPBE, 2 runs (5 atoms): 15 to 19 s each on 8 vCPUs (AMD EPYC, Intel Xeon).", "HSE06-D3(BJ) single point of a molecule in VASP, after a rough start in RPBE, 2 runs (5 atoms): 27 to 35 s each on 8 vCPUs (AMD EPYC, Intel Xeon).", "rev-vdW-DF2 single point in VASP, after a rough start in RPBE, 2 runs (135 atoms): 270 to 296 s each on 16 vCPUs (Intel Xeon).", "RPBE single point in VASP, after a rough start in RPBE, 2 runs (135 atoms): 145 to 264 s each on 16 vCPUs (AMD EPYC, Intel Xeon).", "HSE06-D3(BJ) single point in VASP, after a rough start in RPBE, 2 runs (135 atoms): 541 to 548 s each on 32 vCPUs (AMD EPYC).", "r²SCAN+rVV10 force constants by finite differences in VASP, 2 runs (135 atoms): 3,360 to 3,946 s each on 32 vCPUs (AMD EPYC, Intel Xeon).", "r²SCAN+rVV10 force constants by finite differences in VASP, 2 runs (5 atoms): 644 to 660 s each on 8 vCPUs (AMD EPYC)."]}